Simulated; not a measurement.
{"series": "Ir(CH2CHCH2)2* → Ir(CH2CHCH2)* + CH2CHCH2*, on the clean faces of conductors", "what_changes": "the face", "about": "These values are gathered from the members' own records, and the series may have further members that aren't given here. A pair of members is compared in the methods that have both. The methods disagree on it if two put it in opposite orders, each by more than any stated margin, and it's otherwise too close to tell if one is within that margin. Signs are counted likewise. A percentage is null where the mean size is within the margin. Agreement between methods doesn't show that they're right.", "quantities": [{"quantity": "the reaction's energy, in eV", "methods_and_checks": ["Plane-wave PAW DFT. rev-vdW-DF2 made the structures and vibrations, from starts that learned potentials proposed, and r²SCAN+rVV10, optB88-vdW and RPBE are single points on those structures. optB88-vdW is close kin to rev-vdW-DF2, so their agreement shows little, and RPBE has no dispersion, so it binds large fragments too weakly. A star marks what is adsorbed. Each fragment is alone in its cell on a clean face, where a film that grows is crowded and rough. Energies are electronic, with no zero-point energy unless they say so. Against 9 binding energies of H, O and small molecules on Ru, Rh and Ir, derived from measurements, the mean absolute error was 0.33 eV (29% of the mean size) in rev-vdW-DF2, 0.49 (43%) in r²SCAN+rVV10, 0.33 (29%) in optB88-vdW and 0.29 (25%) in RPBE. In rev-vdW-DF2, all of them were too strong. RPBE's error is mostly that of NH₃ and two alkanes, which it binds too weakly or not at all. In rev-vdW-DF2, 7 differences between them of over 0.2 eV (0.61 on average) were 25% off, and 100% had the right sign. So rev-vdW-DF2 missed our pass mark (0.2 eV and 25%, with differences under 50% off and 85% right in sign). Trends between faces are barely tested. No measured case had a halogen, a precursor or a large ligand, or was on Mo or a compound. In all 26 whole reactions that were checked against tabulated enthalpies (of metal halides, carbonyls and RuO₄), all four methods put the way from the gaseous precursor to the film too far uphill, by a mean 1.6 to 1.9 eV a molecule (47% to 57% of the mean size). Their spread doesn't show this error, and how it's shared among the steps is unknown."], "members": [{"member": "Ir(100)", "rev-vdW-DF2": -0.25, "optB88-vdW": -0.24}, {"member": "Ir(111)", "rev-vdW-DF2": -0.17, "r²SCAN+rVV10": -0.19, "optB88-vdW": -0.16, "RPBE": -0.45}, {"member": "Ir(211)", "rev-vdW-DF2": -0.7, "r²SCAN+rVV10": -0.77, "optB88-vdW": -0.69, "RPBE": -0.97}, {"member": "IrAl(110)", "note": "Ir(CH2CHCH2)2* is 0.10 eV higher in rev-vdW-DF2 in the lowest pose found with no bond past the usual limit.", "rev-vdW-DF2": -0.33, "r²SCAN+rVV10": -0.27, "optB88-vdW": -0.39, "RPBE": -0.54}, {"member": "IrSi(011)", "rev-vdW-DF2": -0.58, "r²SCAN+rVV10": -0.67, "optB88-vdW": -0.57, "RPBE": -0.79}]}, {"quantity": "the barrier, as the rise from the reactants to the highest of them, the top and the products, in eV", "methods_and_checks": ["Plane-wave PAW DFT. rev-vdW-DF2 made the structures and vibrations, from starts that learned potentials proposed, and r²SCAN+rVV10, optB88-vdW and RPBE are single points on those structures. optB88-vdW is close kin to rev-vdW-DF2, so their agreement shows little, and RPBE has no dispersion, so it binds large fragments too weakly. A star marks what is adsorbed. Each fragment is alone in its cell on a clean face, where a film that grows is crowded and rough. Energies are electronic, with no zero-point energy unless they say so. Against 15 barriers of small molecules on Ru, Rh, Ir and NiAl, derived from measurements (three are those of functionals that match molecular beams, one of them RPBE), the mean absolute error was 0.41 eV (46% of the mean size) in rev-vdW-DF2, 0.50 (55%) in r²SCAN+rVV10, 0.35 (39%) in optB88-vdW and 0.16 (18%) in RPBE. On average rev-vdW-DF2 put the 7 from the gas 0.56 eV (77%) too low, the 5 splittings on the surface 0.29 eV (31%) too low and the 3 recombinations 0.28 eV (22%) too high. In rev-vdW-DF2, 29 differences between them of over 0.2 eV (0.87 on average) were 58% off, and 86% had the right sign. So rev-vdW-DF2 missed our pass mark (0.2 eV and 25%, with differences under 50% off and 85% right in sign). RPBE met it. Trends between faces are barely tested. No measured case had a halogen, a precursor or a large ligand, or was on Mo or a silicide. In all 26 whole reactions that were checked against tabulated enthalpies (of metal halides, carbonyls and RuO₄), all four methods put the way from the gaseous precursor to the film too far uphill, by a mean 1.6 to 1.9 eV a molecule (47% to 57% of the mean size). Their spread doesn't show this error, and how it's shared among the steps is unknown."], "members": [{"member": "Ir(100)", "note": "The Ir–C distance is already 2.61 Å in the minimum before this saddle, which is past what counts as a bond. ", "r²SCAN+rVV10": 0.22, "optB88-vdW": 0.29, "RPBE": 0.39}, {"member": "Ir(111)", "note": "The saddle's mode hardly changes the reacting Ir–C distance, so it's mainly another motion, such as a turn, a slide or an approach to the slab.", "rev-vdW-DF2": 0.59, "r²SCAN+rVV10": 0.66, "optB88-vdW": 0.6, "RPBE": 0.72}, {"member": "Ir(211)", "rev-vdW-DF2": 0.25, "r²SCAN+rVV10": 0.17, "optB88-vdW": 0.31, "RPBE": 0.27}, {"member": "IrAl(110)", "note": "On the lowest proposed path DFT found no saddle, and its products relaxed straight back to the reactants. The path may rise further, so the barrier is a lower bound for it. Ir(CH2CHCH2)2* is 0.10 eV higher in rev-vdW-DF2 in the lowest pose found with no bond past the usual limit.", "rev-vdW-DF2": 0.4, "r²SCAN+rVV10": 0.47, "optB88-vdW": 0.36, "RPBE": 0.38}, {"member": "IrSi(011)", "rev-vdW-DF2": 0.44, "r²SCAN+rVV10": 0.54, "optB88-vdW": 0.31}]}]}